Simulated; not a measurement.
{"material": "Cu(111) on Si-ended Mo₅Si₃(110) (W₅Si₃ structure)", "family": "metal films on silicides and a germanide", "design": {"metal": "Cu(111)", "substrate": "Mo5Si3(110):Si"}, "interface": "Cu(111) on Si-ended Mo₅Si₃(110) (W₅Si₃ structure)", "metal_structure": "fcc", "model": "A clean film on a clean face, at 0 K. It is strained to a common cell with at least six of its atoms to a layer, and never to a smaller one or a multiple of that, even where the two lattices match, so it usually meets the face at many different sites. The work of adhesion is the work to part them, or twice the metal's surface energy if that is less. The contact angle follows from it by the Young–Dupré equation.", "method": "r²SCAN+rVV10 with PAW at 450 eV, in the DFT code. The learned potential PET-MAD searched for the face's reconstruction and the film's placing, and DFT relaxed the lowest that it found, with the ceramic's lower half held and the film's outer layers rigid. There is no dipole correction. Each material's crystal and surface energy, and an insulator's band edges, were calculated once beforehand, and aren't among this design's timed runs.", "check_against_measurements": {"summary": "No measurement of wetting was found for these crystals, so the values are unchecked. On insulating oxides and halides, the same method's changes were 0.73 J/m² off, against 0.84 for predicting none.", "properties": {}}, "warnings": ["This face's ending names its highest atoms, or an ionic crystal's highest cation, which needn't make up its whole outer plane."], "caution": "Some of these results are doubtful; see the notes after them.", "work_of_adhesion_J_per_m2": 3.19, "work_to_part_J_per_m2": 3.19, "work_to_part_before_sides_relax_J_per_m2": 3.62, "work_to_part_by_PET_MAD_J_per_m2": 2.64, "given_back_as_sides_relax_J_per_m2": {"film": 0.41, "ceramic": 0.02}, "contact_angle_degrees": 44, "metal_surface_energy_J_per_m2": 1.85, "ceramic_surface_energy_mean_of_both_faces_J_per_m2": 2.82, "first_layer_above_highest_ceramic_atom_angstrom": 1.53, "first_layer_to_nearest_ceramic_atom": {"Cu–Mo": {"least_angstrom": 2.74, "mean_angstrom": 3.06, "film_atoms": 12, "film_atoms_near_the_least": 8, "near_means_within_angstrom": 0.35}, "Cu–Si": {"least_angstrom": 2.35, "mean_angstrom": 2.41, "film_atoms": 12, "film_atoms_near_the_least": 12, "near_means_within_angstrom": 0.35}}, "in_the_top_angstrom_of_a_cell_of_the_bare_face": "3 Si", "area_angstrom2": 66.5, "film_principal_strains": [0.0405, -0.0302], "angle_as_laid_between_film_shortest_in_plane_bond_and_face_shortest_repeat_degrees": 0.0, "k_mesh": [5, 2, 1], "crystals": ["Mo₅Si₃ is indexed in I4/mcm, with a = 9.626 Å, c = 4.884 Å, as DFT relaxed it. It started from the Crystallography Open Database's entry 1537674, which PET-MAD relaxed first."], "structure_relaxed_by_PET_MAD": {"cell_angstrom": [[1.649, 4.597, 0.0], [-12.814, 4.597, 0.0], [0.0, 0.0, 31.363]], "elements": ["Mo", "Mo", "Mo", "Mo", "Si", "Si", "Mo", "Mo", "Mo", "Mo", "Mo", "Mo", "Mo", "Mo", "Si", "Si", "Si", "Si", "Mo", "Mo", "Mo", "Mo", "Si", "Si", "Mo", "Mo", "Mo", "Mo", "Si", "Si", "Si", "Si", "Mo", "Mo", "Mo", "Mo", "Si", "Si", "Mo", "Mo", "Mo", "Mo", "Mo", "Mo", "Mo", "Mo", "Si", "Si", "Si", "Si", "Mo", "Mo", "Mo", "Mo", "Si", "Si", "Mo", "Mo", "Mo", "Mo", "Si", "Si", "Si", "Si", "Cu", "Cu", "Cu", "Cu", "Cu", "Cu", "Cu", "Cu", "Cu", "Cu", "Cu", "Cu", "Cu", "Cu", "Cu", "Cu", "Cu", "Cu", "Cu", "Cu", "Cu", "Cu", "Cu", "Cu", "Cu", "Cu", "Cu", "Cu", "Cu", "Cu", "Cu", "Cu", "Cu", "Cu", "Cu", "Cu", "Cu", "Cu", "Cu", "Cu", "Cu", "Cu", "Cu", "Cu", "Cu", "Cu", "Cu", "Cu"], "positions_angstrom": [[-1.212, 3.029, 5.73], [-6.794, 7.626, 5.73], [-3.547, 3.866, 5.73], [-9.129, 8.463, 5.73], [-1.554, 5.746, 5.5], [-8.786, 5.746, 5.5], [-5.452, 1.956, 6.611], [-11.035, 6.553, 6.611], [0.694, 4.938, 6.611], [-6.537, 4.938, 6.611], [-2.796, 2.285, 7.953], [-8.378, 6.882, 7.953], [-1.962, 4.61, 7.953], [-9.193, 4.61, 7.953], [-0.226, 2.675, 7.956], [-5.808, 7.272, 7.956], [-4.532, 4.22, 7.956], [-10.115, 8.817, 7.956], [-0.942, 0.338, 9.276], [-6.524, 4.935, 9.276], [-3.816, 6.557, 9.277], [-11.048, 6.557, 9.277], [-3.203, 1.149, 10.231], [-8.786, 5.746, 10.231], [-3.667, 3.909, 10.335], [-9.249, 8.506, 10.335], [-1.091, 2.986, 10.335], [-8.322, 2.986, 10.335], [0.412, 1.149, 11.35], [-5.17, 5.746, 11.35], [1.237, 3.448, 11.35], [-5.995, 3.448, 11.35], [-1.932, 0.693, 12.367], [-7.514, 5.287, 12.367], [-4.474, 1.603, 12.366], [-10.056, 6.199, 12.366], [-2.381, 3.443, 12.47], [-9.612, 3.442, 12.47], [-4.638, 4.255, 13.401], [-11.869, 4.257, 13.4], [-0.118, 2.636, 13.396], [-7.35, 2.633, 13.398], [-1.969, 4.588, 14.791], [-9.202, 4.583, 14.792], [-2.791, 2.304, 14.793], [-8.373, 6.897, 14.793], [-1.043, 0.378, 14.764], [-6.629, 4.961, 14.766], [-5.362, 1.917, 14.768], [-10.942, 6.519, 14.768], [-0.16, 2.66, 16.1], [-7.397, 2.638, 16.104], [-4.603, 4.236, 16.121], [-10.181, 8.842, 16.119], [-2.376, 3.452, 17.272], [-9.614, 3.434, 17.273], [-4.453, 1.595, 17.161], [-10.036, 6.187, 17.163], [-1.962, 0.713, 17.152], [-7.553, 5.284, 17.153], [-11.59, 8.067, 18.09], [-6.034, 3.42, 18.092], [0.396, 1.188, 18.087], [-5.196, 5.728, 18.096], [-6.714, 4.882, 19.795], [-6.016, 7.214, 19.756], [-8.384, 6.793, 19.441], [-10.861, 6.472, 19.767], [-7.518, 9.149, 19.462], [-9.882, 8.725, 19.596], [-13.161, 7.448, 19.75], [-15.552, 6.894, 19.462], [-12.213, 9.689, 19.791], [-14.728, 9.265, 19.437], [-4.3, 4.123, 19.604], [-3.619, 6.483, 19.767], [-5.685, 3.806, 21.74], [-4.919, 6.123, 21.774], [-7.405, 6.038, 21.767], [-9.882, 5.574, 21.756], [-6.561, 8.333, 21.77], [-9.077, 7.879, 21.708], [-11.616, 7.624, 21.765], [-14.281, 6.971, 21.773], [-10.73, 9.898, 21.733], [-13.475, 9.282, 21.768], [-15.934, 8.922, 21.706], [-15.095, 11.216, 21.754], [-4.337, 3.523, 23.807], [-3.513, 5.821, 23.807], [-6.061, 5.438, 23.807], [-8.608, 5.055, 23.807], [-5.236, 7.737, 23.807], [-7.784, 7.354, 23.807], [-10.332, 6.97, 23.807], [-12.88, 6.587, 23.807], [-9.507, 9.269, 23.807], [-12.055, 8.886, 23.807], [-14.603, 8.503, 23.807], [-13.779, 10.801, 23.807], [-7.185, 4.544, 25.863], [-6.36, 6.843, 25.863], [-8.908, 6.46, 25.863], [-11.456, 6.077, 25.863], [-8.084, 8.758, 25.863], [-10.632, 8.375, 25.863], [-13.179, 7.992, 25.863], [-15.727, 7.609, 25.863], [-12.355, 10.29, 25.863], [-14.903, 9.907, 25.863], [-4.637, 4.928, 25.863], [-3.812, 7.226, 25.863]]}, "structure_relaxed_by_DFT": {"cell_angstrom": [[1.649, 4.597, 0.0], [-12.814, 4.597, 0.0], [0.0, 0.0, 31.363]], "elements": ["Mo", "Mo", "Mo", "Mo", "Si", "Si", "Mo", "Mo", "Mo", "Mo", "Mo", "Mo", "Mo", "Mo", "Si", "Si", "Si", "Si", "Mo", "Mo", "Mo", "Mo", "Si", "Si", "Mo", "Mo", "Mo", "Mo", "Si", "Si", "Si", "Si", "Mo", "Mo", "Mo", "Mo", "Si", "Si", "Mo", "Mo", "Mo", "Mo", "Mo", "Mo", "Mo", "Mo", "Si", "Si", "Si", "Si", "Mo", "Mo", "Mo", "Mo", "Si", "Si", "Mo", "Mo", "Mo", "Mo", "Si", "Si", "Si", "Si", "Cu", "Cu", "Cu", "Cu", "Cu", "Cu", "Cu", "Cu", "Cu", "Cu", "Cu", "Cu", "Cu", "Cu", "Cu", "Cu", "Cu", "Cu", "Cu", "Cu", "Cu", "Cu", "Cu", "Cu", "Cu", "Cu", "Cu", "Cu", "Cu", "Cu", "Cu", "Cu", "Cu", "Cu", "Cu", "Cu", "Cu", "Cu", "Cu", "Cu", "Cu", "Cu", "Cu", "Cu", "Cu", "Cu", "Cu", "Cu"], "positions_angstrom": [[-1.212, 3.029, 5.73], [-6.794, 7.626, 5.73], [-3.547, 3.866, 5.73], [-9.129, 8.463, 5.73], [-1.554, 5.746, 5.5], [-8.786, 5.746, 5.5], [-5.452, 1.956, 6.611], [-11.035, 6.553, 6.611], [0.694, 4.938, 6.611], [-6.537, 4.938, 6.611], [-2.796, 2.285, 7.953], [-8.378, 6.882, 7.953], [-1.962, 4.61, 7.953], [-9.193, 4.61, 7.953], [-0.226, 2.675, 7.956], [-5.808, 7.272, 7.956], [-4.532, 4.22, 7.956], [-10.115, 8.817, 7.956], [-0.942, 0.338, 9.276], [-6.524, 4.935, 9.276], [-3.816, 6.557, 9.277], [-11.048, 6.557, 9.277], [-3.203, 1.149, 10.231], [-8.786, 5.746, 10.231], [-3.667, 3.909, 10.335], [-9.249, 8.506, 10.335], [-1.091, 2.986, 10.335], [-8.322, 2.986, 10.335], [0.412, 1.149, 11.35], [-5.17, 5.746, 11.35], [1.237, 3.448, 11.35], [-5.995, 3.448, 11.35], [-1.917, 0.689, 12.348], [-7.5, 5.283, 12.349], [-4.484, 1.608, 12.348], [-10.066, 6.206, 12.347], [-2.373, 3.447, 12.483], [-9.605, 3.444, 12.483], [-4.637, 4.255, 13.385], [-11.867, 4.259, 13.385], [-0.104, 2.635, 13.387], [-7.338, 2.628, 13.387], [-1.958, 4.581, 14.778], [-9.192, 4.578, 14.775], [-2.775, 2.308, 14.776], [-8.357, 6.9, 14.778], [-1.05, 0.384, 14.74], [-6.637, 4.967, 14.741], [-5.331, 1.908, 14.744], [-10.911, 6.511, 14.743], [-0.138, 2.655, 16.065], [-7.376, 2.634, 16.066], [-4.592, 4.234, 16.07], [-10.17, 8.844, 16.069], [-2.362, 3.449, 17.225], [-9.599, 3.435, 17.225], [-4.426, 1.583, 17.127], [-10.006, 6.188, 17.125], [-1.939, 0.707, 17.12], [-7.529, 5.282, 17.121], [-11.549, 8.064, 18.058], [-5.999, 3.411, 18.059], [0.432, 1.18, 18.056], [-5.162, 5.712, 18.061], [-6.707, 4.892, 19.737], [-5.996, 7.219, 19.686], [-8.369, 6.822, 19.377], [-10.824, 6.499, 19.725], [-7.5, 9.17, 19.374], [-9.875, 8.761, 19.622], [-13.147, 7.432, 19.684], [-15.548, 6.878, 19.373], [-12.215, 9.681, 19.738], [-14.727, 9.245, 19.375], [-4.308, 4.105, 19.62], [-3.604, 6.455, 19.725], [-5.711, 3.851, 21.705], [-4.945, 6.171, 21.726], [-7.439, 6.008, 21.704], [-9.926, 5.518, 21.7], [-6.597, 8.302, 21.7], [-9.123, 7.823, 21.681], [-11.652, 7.618, 21.717], [-14.295, 7.014, 21.702], [-10.771, 9.895, 21.698], [-13.487, 9.32, 21.706], [-15.942, 8.997, 21.678], [-15.094, 11.286, 21.697], [-4.347, 3.524, 23.746], [-3.522, 5.823, 23.746], [-6.07, 5.44, 23.746], [-8.618, 5.057, 23.746], [-5.246, 7.738, 23.746], [-7.794, 7.355, 23.746], [-10.341, 6.972, 23.746], [-12.889, 6.589, 23.746], [-9.517, 9.27, 23.746], [-12.065, 8.887, 23.746], [-14.613, 8.504, 23.746], [-13.788, 10.803, 23.746], [-7.194, 4.546, 25.801], [-6.37, 6.844, 25.801], [-8.918, 6.461, 25.801], [-11.466, 6.078, 25.801], [-8.093, 8.76, 25.801], [-10.641, 8.377, 25.801], [-13.189, 7.994, 25.801], [-15.737, 7.61, 25.801], [-12.364, 10.292, 25.801], [-14.912, 9.909, 25.801], [-4.646, 4.929, 25.801], [-3.822, 7.227, 25.801]]}, "notes_on_the_results": {"warnings": ["The first layer's atoms have moved sideways against one another by 0.6 Å in rms, so that layer has turned or rearranged under the rest of the film, and the results are for that structure. In PET-MAD this placing takes 2.64 J/m² to part, against a median of 2.64 for all 16."]}, "run_times": ["search of a film's placings with PET-MAD (112 atoms): 78 s on 16 vCPUs (AMD EPYC).", "r²SCAN+rVV10 relaxation of a slab, 5 runs (48 to 112 atoms): 41 to 660 s each on 16 vCPUs (AMD EPYC, Intel Xeon)."]}